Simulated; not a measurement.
{"formula": "Cs2AgVS4", "space_group": "Fddd", "property": "relaxed structure and ground state", "method": {"name": "HSEsol", "program": "dft", "in_general": "The crystal is relaxed with density functional theory in a plane-wave PAW code, using HSEsol, a hybrid of PBEsol with a quarter of exact exchange at short range, with spin. DFT starts from a learned potential's guess (PET-MAD or PET-OMat) where that lies near the starting structure, and from the starting structure too where the guess goes far. A few collinear magnetic orders are tried wherever a moment survives, and the relaxation keeps the starting symmetry unless such an order lowers it. All this is at 0 K, for perfectly ordered crystals, without zero-point energy, spin–orbit coupling, a Hubbard U or long-range dispersion forces. Here r²SCAN relaxes each crystal first and searches its magnetic orders. HSEsol then relaxes it again on a coarser k-mesh, and its energy is corrected to the usual mesh by the change that r²SCAN shows between the two. In HSE06, where we tested it, that leaves an error of about 2 meV per atom in an insulator, and up to 20 in a metal. Where both functionals give a crystal no moments and a gap of over 0.15 eV, and r²SCAN shows that the coarser mesh displaces its structure, that is corrected in the same way.", "caveats": ["HSEsol keeps HSE06's screening length, which HSE06's authors chose partly by its agreement with 13 solids' measured band gaps, and this crystal may have been among them."]}, "structure": {"origin_choice": 2, "cell": {"a": 5.775, "b": 13.966, "c": 24.031}, "sites": [["Cs", "16g", 0.125, 0.125, 0.4456], ["Ag", "8a", 0.125, 0.125, 0.125], ["V", "8b", 0.125, 0.125, 0.625], ["S", "32h", 0.0776, 0.2835, 0.9275]], "relaxed_in": "HSEsol", "starting_structure": "a measured one from the Crystallography Open Database", "before_relaxation": {"space_group": "Fddd", "origin_choice": 2, "cell": {"a": 5.846, "b": 13.943, "c": 24.241}, "sites": [["Cs", "16g", 0.125, 0.125, 0.446], ["Ag", "8a", 0.125, 0.125, 0.125], ["V", "8b", 0.125, 0.125, 0.625], ["S", "32h", 0.0788, 0.2821, 0.9278]]}}, "values": {"volume_Å3_per_atom": 30.28, "density_g_per_cm3": 3.79, "formation_energy_eV_per_atom": -1.105, "band_gap_eV": 2.42, "least_direct_gap_eV": 2.63, "magnetic_order": "none"}, "measured": ["Measured at an unlisted temperature: a = 5.846 Å, b = 13.943 Å and c = 24.241 Å (Tillinski et al., Zeitschrift für anorganische und allgemeine Chemie, 1998; COD 1509287). The relaxed volume is 1.9% smaller. In the measured cell, the relaxed fractional coordinates put every atom within 0.03 Å of its measured place."], "notes_on_the_results": {"notes": ["Relaxed Cs₂AgVS₄: space group Fddd, 16 atoms in the primitive cell, 30.28 Å³ per atom, 3.79 g/cm³", "Neighbours: Cs has 8 S at 3.45 to 3.88 Å. Ag has 4 S at 2.49 Å and 2 V at 2.89 Å [AgS₄ tetrahedron, angles 93 to 119°]. V has 4 S at 2.14 Å and 2 Ag at 2.89 Å [VS₄ tetrahedron, angles 107 to 114°]. S has 1 V at 2.14 Å, 1 Ag at 2.49 Å (V–S–Ag 77°) and 4 Cs at 3.45 to 3.88 Å.", "Formation energy: −1.105 eV per atom, from bcc Cs (space group Im-3m), fcc Ag (space group Fm-3m), bcc V (space group Im-3m, ferromagnetic in the lowest state that our search found in HSEsol, unlike the real metal) and orthorhombic S₈ (space group Fddd).", "Magnetism: no moments.", "r²SCAN had relaxed the crystal to 31.64 Å³ per atom.", "Band gap (HSEsol): 2.42 eV, indirect, from a point near k = (0.52, 0, 0.05) to Γ. The least direct gap is 2.63 eV, at a point near k = (0.52, 0, 0.05). On this structure r²SCAN's gap is 1.68 eV, and its least direct gap is 1.86 eV. Here k is in the reciprocal axes of the conventional cell."]}, "run_times": {"this_calculation": ["r²SCAN single point, 4 runs (16 atoms): from 13 s (15 k-points) to 29 s (80 k-points) on 4 vCPUs (AMD EPYC), summing to 84 s.", "r²SCAN relaxation (16 atoms, 20 k-points, 5 steps): 16 s on 4 vCPUs (AMD EPYC).", "HSEsol relaxation (16 atoms, 15 k-points, 5 steps): 7.7 min on 16 vCPUs (AMD EPYC).", "r²SCAN single point with band energies, 3 runs (16 atoms, 20 k-points): from 7 s (bands at 29 k-points) to 14 s (bands at 45 k-points) on 16 vCPUs, summing to 31 s.", "HSEsol single point with band energies (16 atoms, 24 k-points, bands at 1 k-point): 2.6 min on 16 vCPUs (AMD EPYC).", "Together these used 3.0 vCPU-hours."]}}